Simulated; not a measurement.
{"formula": "TlF", "space_group": "Pbcm", "property": "Seebeck coefficient against doping and temperature", "of": {"carriers": "electrons"}, "method": {"name": "Boltzmann equation at a constant relaxation time, on HSE06's bands with spin–orbit coupling, as our own script fitted them to its levels and r²SCAN's", "program": "The DFT code and BoltzTraP2 26.3.1", "known_error": "In our only tests with gaps over 1 eV in r²SCAN, on three oxides and TiCoSb, whose gaps reach 2.2 eV, it fell short of all 14 measured coefficients, typically by a third."}, "notes": ["BoltzTraP2 interpolated the bands from 486 k-points that symmetry leaves distinct, and misses further points near the edges by about 2 meV.", "Each mass is that of one parabolic band with as many electrons and the same conductivity or Seebeck coefficient.", "The values without an axis are for grains of all orientations side by side.", "While one sign of carrier conducts, the coefficient depends on how the relaxation time changes with energy, and not on its length. The second set of values has scattering in proportion to the density of states, which in doped crystals missed measurements by more, nearly always falling short, and sometimes had the wrong sign.", "The highest power factor is sought among the dopings of 10¹⁷ to 10²¹ per cm³ that give the coefficient the carriers' own sign, and leave the Fermi level within 0.5 eV of the gap.", "Doping only moves the Fermi level in the static crystal's bands, which is crude at 10²¹ per cm³. Phonon drag and polarons are left out, and whether the crystal can be so doped or so heated isn't calculated.", "The remaining notes are on the crystal's structure and ground state.", "Without spin–orbit coupling, the gap in r²SCAN+rVV10 of a halide of Tl or Pb is typically about 10% too narrow.", "With spin–orbit coupling a gap in r²SCAN+rVV10 is usually too narrow, so it needn't be nearer the real one than the gap without."], "values": {"net_doping_per_cm3": [1e+18, 1e+19, 1e+20, 1e+21], "seebeck_coefficient_microvolt_per_K": {"300 K": [-492, -298, -128, -29], "600 K": [-587, -390, -201, -60], "900 K": [-640, -442, -249, -89]}, "seebeck_coefficient_with_scattering_by_density_of_states_microvolt_per_K": {"300 K": [-443, -250, -94, -14], "600 K": [-538, -342, -158, -32], "900 K": [-590, -392, -201, -51]}, "seebeck_coefficient_by_axis_microvolt_per_K": {"a": {"300 K": [-495, -300, -126, -34], "600 K": [-586, -389, -200, -64], "900 K": [-640, -442, -249, -91]}, "b": {"300 K": [-490, -296, -135, -30], "600 K": [-596, -399, -211, -62], "900 K": [-649, -451, -257, -92]}, "c": {"300 K": [-492, -297, -124, -25], "600 K": [-582, -385, -196, -56], "900 K": [-634, -436, -243, -85]}}, "conductivity_over_relaxation_time_1e18_per_ohm_m_s": {"300 K": [0.068, 0.68, 6.6, 62], "600 K": [0.067, 0.67, 6.7, 61], "900 K": [0.066, 0.66, 6.5, 60]}, "conductivity_over_relaxation_time_by_axis_1e18_per_ohm_m_s": {"a": {"300 K": [0.057, 0.57, 5.6, 52], "600 K": [0.056, 0.56, 5.6, 52], "900 K": [0.055, 0.55, 5.5, 51]}, "b": {"300 K": [0.057, 0.56, 5.4, 61], "600 K": [0.057, 0.57, 5.8, 60], "900 K": [0.059, 0.59, 5.9, 59]}, "c": {"300 K": [0.091, 0.9, 8.8, 74], "600 K": [0.087, 0.87, 8.5, 72], "900 K": [0.083, 0.83, 8.2, 71]}}, "fermi_level_above_the_conduction_band_bottom_eV": {"300 K": [-0.08, -0.02, 0.07, 0.34], "600 K": [-0.22, -0.1, 0.04, 0.33], "900 K": [-0.38, -0.2, -0.01, 0.32]}, "conductivity_mass_in_electron_masses": {"300 K": [0.41, 0.42, 0.43, 0.45], "600 K": [0.42, 0.42, 0.42, 0.46], "900 K": [0.43, 0.43, 0.43, 0.47]}, "seebeck_mass_in_electron_masses": {"300 K": [0.99, 1.0, 1.1, 0.97], "600 K": [1.0, 1.0, 1.0, 1.0], "900 K": [1.0, 1.0, 1.0, 1.0]}, "highest_power_factor_over_relaxation_time_1e10_W_per_m_K2_s": {"300 K": 11, "600 K": 30, "900 K": 53}, "doping_at_that_power_factor_per_cm3": {"300 K": 1e+20, "600 K": 2e+20, "900 K": 4e+20}, "seebeck_coefficient_at_that_power_factor_microvolt_per_K": {"300 K": -112, "600 K": -137, "900 K": -141}, "gap_of_these_bands_eV": 3.43}, "structure": {"cell": {"a": 6.051, "b": 5.384, "c": 5.022}, "sites": [["Tl", "4d", 0.2384, 0.0132, 0.25], ["F", "4d", 0.3637, 0.5689, 0.25]], "relaxed_in": "r²SCAN+rVV10", "starting_structure": "a measured one from the Crystallography Open Database"}, "ground_state": {"method": "r²SCAN+rVV10", "program": "dft", "energy_above_hull_meV_per_atom": 0, "magnetic_order": "none"}, "notes_on_the_results": {"notes": ["The bands are r²SCAN's, corrected by a fit to HSE06's own levels at 46 k-points. Near the edges the fit misses a point that is left out of it by about 8 meV, on average.", "The bands have a gap of 3.43 eV, against a gap of 3.01 eV in r²SCAN with spin–orbit coupling.", "Within 0.3 eV of their bottom, the conduction bands have minima at a point near k = (0.5, 0.43, 0.4) (4 valleys) and at a point near k = (0.5, 0.5, 0.38) (2 valleys, 0.08 eV higher). Here k is in the reciprocal axes of the conventional cell. Valleys with a barrier of under 15 meV between them count as one.", "The remaining notes are on the crystal's structure and ground state.", "Its volume ends 6% smaller than in the measured structure from which it began. The calculation leaves out thermal and zero-point expansion."]}, "run_times": {"this_property": ["r²SCAN single point, 2 runs (8 atoms): 6 s (54 k-points) and 8 s (240 k-points) on 4 vCPUs (AMD EPYC).", "r²SCAN single point with band energies, 5 runs (8 atoms, 54 k-points): from 6 s (bands at 38 k-points) to 11 s (bands at 95 k-points) on 4 vCPUs (AMD EPYC), summing to 37 s.", "r²SCAN+SOC single point with band energies, 7 runs (8 atoms, 54 k-points): from 7 s (bands at 28 k-points) to 17 s (bands at 128 k-points) on 16 vCPUs (AMD EPYC), summing to 92 s.", "r²SCAN+SOC single point with band energies, 3 runs (8 atoms, 54 k-points): from 11 s (bands at 8 k-points) to 14 s (bands at 12 k-points) on 4 vCPUs (AMD EPYC), summing to 36 s.", "Gaussian-process model of a hybrid's correction to the bands, 3 runs: 1 to 2 s each on 4 vCPUs (AMD EPYC), summing to 4 s.", "HSE06+SOC single point with band energies, 2 runs (8 atoms, 36 k-points, light settings): 46 s (bands at 15 k-points) and 51 s (bands at 19 k-points) on 16 vCPUs (AMD EPYC).", "BoltzTraP2, band interpolation and Boltzmann transport (8 atoms, 8 bands, 486 irreducible k-points): 15 s on 4 vCPUs (Intel Xeon).", "BoltzTraP2, band interpolation and search for valleys (8 atoms, 8 bands, 486 irreducible k-points): 18 s on 4 vCPUs (AMD EPYC).", "Together these used 59 vCPU-minutes."]}}